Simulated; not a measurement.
{"formula": "Sc4As2TeSe", "space_group": "P2/m", "property": "plasma frequency and Fermi velocity", "method": {"name": "r²SCAN", "program": "The DFT code and BoltzTraP2 26.3.1", "known_error": "In our tests on 28 metals, its plasma frequencies missed the measured ones by 13% in the median and were mostly too high, most of all in the magnets Fe and FeSn, at 1.7 and 2.6 times the measured."}, "notes": ["BoltzTraP2 interpolated the bands from 6756 irreducible k-points. The sums over the Fermi surface are at 300 K, without spin–orbit coupling. The plasma frequency is Drude's, unscreened. All electrons are taken to have one mean free path λ, which isn't calculated. Correlations that make electrons heavier are left out."], "values": {"plasma_frequency_eV": 3.79, "rms_fermi_velocity_1e5_m_per_s": 5.14, "resistivity_times_mean_free_path_1e-16_ohm_m2": 18.3, "lowest_plasma_frequency_eV": 3.04, "highest_plasma_frequency_eV": 4.16, "resistivity_times_mean_free_path_along_best_axis_1e-16_ohm_m2": 15.3, "resistivity_times_mean_free_path_along_worst_axis_1e-16_ohm_m2": 27.9}, "structure": {"cell": {"a": 6.807, "b": 3.925, "c": 6.899, "beta": 109.13}, "sites": [["Sc", "2m", 0.268, 0, 0.7793], ["Sc", "2n", 0.2502, 0.5, 0.2273], ["As", "1a", 0, 0, 0], ["As", "1e", 0.5, 0.5, 0], ["Te", "1f", 0, 0.5, 0.5], ["Se", "1g", 0.5, 0, 0.5]], "relaxed_in": "r²SCAN", "starting_structure": "a calculated one from the Alexandria database"}, "ground_state": {"method": "r²SCAN", "program": "dft", "energy_above_hull_meV_per_atom": 40, "magnetic_order": "none"}, "notes_on_the_results": {"notes": ["The plasma frequency is 4.16 eV along b, 4.07 along a and 3.04 normal to the ab plane, with a root mean square of 3.79. On their own k-mesh, these sums have 0.45 states per eV and atom at the Fermi level.", "The resistivity times λ is 15.3 × 10⁻¹⁶ Ω m² along b, 15.9 along a and 27.9 normal to the ab plane, with a harmonic mean of 18.3."]}, "run_times": {"this_property": ["r²SCAN single point with band energies, 11 runs (8 atoms, 250 k-points): from 11 s (bands at 126 k-points) to 48 s (bands at 2,403 k-points) on 16 vCPUs (AMD EPYC), summing to 4.8 min.", "BoltzTraP2, band interpolation and Boltzmann transport, 4 runs (8 atoms, 4 bands): from 4 s (126 irreducible k-points) to 31 s (2,403 irreducible k-points) on 4 vCPUs (AMD EPYC), summing to 45 s.", "BoltzTraP2, band interpolation and Boltzmann transport (8 atoms, 4 bands, 6,756 irreducible k-points): 1.9 min on 32 vCPUs (AMD EPYC).", "Together these used 2.4 vCPU-hours."]}}